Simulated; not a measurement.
{"formula": "BaPtAl4", "space_group": "Pmma", "property": "Bader charges", "method": {"name": "r²SCAN, with Bader's analysis of the density", "program": "our DFT code", "known_error": "In our tests on over 100 crystals, our DFT code's and VASP's mean charges of an element differed by 0.01 e in the median, and by about 0.3 e at most, in perchlorates, where our DFT code's match a calculation with all the electrons."}, "notes": ["Sites are numbered by element in the order of the structure's list, and are given only where an element's atoms differ by 0.05 e or more.", "A Bader charge is not an oxidation state: in a salt it's usually smaller, and in an alloy it also counts how the atoms share the space.", "Our own script averages the atoms' charges, and gives any maximum of the density on a bond between two like atoms of a non-metal or metalloid to those atoms.", "Electrons between the atoms, as in an electride, count as an atom's unless the density has a maximum there.", "The values leave out spin–orbit coupling."], "structure": {"cell": {"a": 7.901, "b": 4.166, "c": 7.984}, "sites": [["Ba", "2e", 0.25, 0, 0.4088], ["Pt", "2e", 0.25, 0, 0.8328], ["Al", "2a", 0, 0, 0], ["Al", "2f", 0.25, 0.5, 0.0584], ["Al", "4j", 0.0666, 0.5, 0.7517]], "relaxed_in": "r²SCAN", "starting_structure": "a calculated one from the Alexandria database"}, "values": {"mean_charges_e": {"Ba": 1.15, "Pt": -4.63, "Al": 0.87}, "charges_of_unlike_sites_e": {"Al1": 1.61, "Al2": 0.46, "Al3": 0.71}, "mean_basin_volumes_Å3": {"Ba": 28.3, "Pt": 40.1, "Al": 15.8}}, "ground_state": {"method": "r²SCAN", "program": "our DFT code", "energy_above_hull_meV_per_atom": 54, "magnetic_order": "none"}, "run_times": {"this_property": ["Our DFT code, r²SCAN single point with Bader charges (12 atoms, 350 k-points): 13 s on 16 vCPUs (AMD EPYC)."]}}